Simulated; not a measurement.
{"series": "Core levels after adsorption of W(NtBu)2(NMe2)2 on the close-packed faces of bare metals", "what_changes": "the metal", "about": "These values are gathered from the members' own records, and the series may have further members that aren't given here. A pair of members is compared in the methods that have both. The methods disagree on it if two put it in opposite orders, each by more than any stated margin, and it's otherwise too close to tell if one is within that margin. Signs are counted likewise. A percentage is null where the mean size is within the margin. Agreement between methods doesn't show that they're right.", "quantities": [{"quantity": "W 4f7/2 binding energy from the Fermi level, in eV", "methods_and_checks": ["Plane-wave PAW DFT in VASP 6.6.1, as the difference of total energies with and without a core hole, corrected on a surface for the hole's periodic images. Each functional takes the same structure, which r²SCAN+rVV10 in our DFT code relaxed, mostly from a learned potential's proposal. Each element's binding energies are tied to one measured line, so the functionals' agreement on their size shows little, and it's their changes between members that test them. The runs have a frozen core, and on our test molecules r²SCAN's 2p shifts of Al, Si, P and S were on average 6 to 7% larger than all-electron PySCF's, by up to 0.6 eV, and some metals' were off by as large a share or more. A small shift whose initial- and final-state parts nearly cancel can be off by a larger one. A member with unlike atoms of an element gives the sort that its note names. Unless the quantity names an element, that atom can be of another element from one member to the next, as the one that binds comes first. Outside metals each face has its own zero, its vacuum level, so a change of binding energy between faces includes that of their potentials, and spectra wouldn't show it as it stands. Members can differ in their site and coverage, and their own records have the known errors."], "members": [{"member": "bare Cu(111)", "note": "4f7/2 of W in W(NtBu)2(NMe2)2, bonded to 4 N; its sort is unchecked against measurements", "r²SCAN": 33.16, "RPBE": 33.03, "PBEsol": 32.95}, {"member": "bare Mo(110)", "note": "4f7/2 of W in W(NtBu)2(NMe2)2, bonded to 4 N, and to Mo of the surface; its own record has a doubt; its sort is unchecked against measurements", "r²SCAN": 31.93, "RPBE": 31.87, "PBEsol": 31.84}, {"member": "bare Ru(0001)", "note": "4f7/2 of W in W(NtBu)2(NMe2)2, bonded to 4 N, and to Ru of the surface; its own record has a doubt; its sort is unchecked against measurements", "r²SCAN": 32.3, "RPBE": 32.2, "PBEsol": 32.16}, {"member": "bare Ir(111)", "note": "4f7/2 of W in W(NtBu)2(NMe2)2, bonded to 4 N, and to Ir of the surface; its sort is unchecked against measurements", "r²SCAN": 32.53, "RPBE": 32.39, "PBEsol": 32.35}], "agreement": {"margin": 0.1, "all methods": {"on_each_member's_sign": {"agree": 4, "disagree": 0}, "on_each_pair's_order": {"agree": 6, "disagree": 0}}, "RPBE against r²SCAN": {"on_each_member's_sign": {"agree": 4, "disagree": 0}, "on_each_pair's_order": {"agree": 6, "disagree": 0}, "mean_difference": -0.107, "mean_absolute_difference_as_percent_of_the_mean_size": 0.3, "mean_absolute_difference_in_changes_between_members_as_percent_of_their_mean_size": 6.9}, "PBEsol against r²SCAN": {"on_each_member's_sign": {"agree": 4, "disagree": 0}, "on_each_pair's_order": {"agree": 6, "disagree": 0}, "mean_difference": -0.155, "mean_absolute_difference_as_percent_of_the_mean_size": 0.5, "mean_absolute_difference_in_changes_between_members_as_percent_of_their_mean_size": 10.2}}}, {"quantity": "shift from free W(NtBu)2(NMe2)2's W bonded to 4 N, in eV", "methods_and_checks": ["Plane-wave PAW DFT in VASP 6.6.1, as the difference of total energies with and without a core hole, corrected on a surface for the hole's periodic images. Each functional takes the same structure, which r²SCAN+rVV10 in our DFT code relaxed, mostly from a learned potential's proposal. Each element's binding energies are tied to one measured line, so the functionals' agreement on their size shows little, and it's their changes between members that test them. The runs have a frozen core, and on our test molecules r²SCAN's 2p shifts of Al, Si, P and S were on average 6 to 7% larger than all-electron PySCF's, by up to 0.6 eV, and some metals' were off by as large a share or more. A small shift whose initial- and final-state parts nearly cancel can be off by a larger one. A member with unlike atoms of an element gives the sort that its note names. Unless the quantity names an element, that atom can be of another element from one member to the next, as the one that binds comes first. Outside metals each face has its own zero, its vacuum level, so a change of binding energy between faces includes that of their potentials, and spectra wouldn't show it as it stands. Members can differ in their site and coverage, and their own records have the known errors."], "members": [{"member": "bare Cu(111)", "note": "4f7/2 of W in W(NtBu)2(NMe2)2, bonded to 4 N; counted from free W(NtBu)2(NMe2)2's W bonded to 4 N; its sort is unchecked against measurements", "r²SCAN": -0.13, "RPBE": -0.23, "PBEsol": 0.0}, {"member": "bare Mo(110)", "note": "4f7/2 of W in W(NtBu)2(NMe2)2, bonded to 4 N, and to Mo of the surface; counted from free W(NtBu)2(NMe2)2's W bonded to 4 N; its own record has a doubt; its sort is unchecked against measurements", "r²SCAN": -1.58, "RPBE": -1.54, "PBEsol": -1.28}, {"member": "bare Ru(0001)", "note": "4f7/2 of W in W(NtBu)2(NMe2)2, bonded to 4 N, and to Ru of the surface; counted from free W(NtBu)2(NMe2)2's W bonded to 4 N; its own record has a doubt; its sort is unchecked against measurements", "r²SCAN": -0.8, "RPBE": -0.79, "PBEsol": -0.53}, {"member": "bare Ir(111)", "note": "4f7/2 of W in W(NtBu)2(NMe2)2, bonded to 4 N, and to Ir of the surface; counted from free W(NtBu)2(NMe2)2's W bonded to 4 N; its sort is unchecked against measurements", "r²SCAN": -0.05, "RPBE": -0.11, "PBEsol": 0.13}], "agreement": {"margin": 0.1, "all methods": {"on_each_member's_sign": {"agree": 2, "disagree": 1, "too_close_to_tell": 1}, "on_each_pair's_order": {"agree": 5, "disagree": 0, "too_close_to_tell": 1}}, "RPBE against r²SCAN": {"on_each_member's_sign": {"agree": 3, "disagree": 0, "too_close_to_tell": 1}, "on_each_pair's_order": {"agree": 5, "disagree": 0, "too_close_to_tell": 1}, "mean_difference": -0.0275, "mean_absolute_difference_as_percent_of_the_mean_size": 8.2, "mean_absolute_difference_in_changes_between_members_as_percent_of_their_mean_size": 9.3}, "PBEsol against r²SCAN": {"on_each_member's_sign": {"agree": 2, "disagree": 0, "too_close_to_tell": 2}, "on_each_pair's_order": {"agree": 5, "disagree": 0, "too_close_to_tell": 1}, "mean_difference": 0.22, "mean_absolute_difference_as_percent_of_the_mean_size": 34.4, "mean_absolute_difference_in_changes_between_members_as_percent_of_their_mean_size": 11.4}}}, {"quantity": "N 1s binding energy from the Fermi level, in eV", "methods_and_checks": ["Plane-wave PAW DFT in VASP 6.6.1, as the difference of total energies with and without a core hole, corrected on a surface for the hole's periodic images. Each functional takes the same structure, which r²SCAN+rVV10 in our DFT code relaxed, mostly from a learned potential's proposal. Each element's binding energies are tied to one measured line, so the functionals' agreement on their size shows little, and it's their changes between members that test them. The runs have a frozen core, and on our test molecules r²SCAN's 2p shifts of Al, Si, P and S were on average 6 to 7% larger than all-electron PySCF's, by up to 0.6 eV, and some metals' were off by as large a share or more. A small shift whose initial- and final-state parts nearly cancel can be off by a larger one. A member with unlike atoms of an element gives the sort that its note names. Unless the quantity names an element, that atom can be of another element from one member to the next, as the one that binds comes first. Outside metals each face has its own zero, its vacuum level, so a change of binding energy between faces includes that of their potentials, and spectra wouldn't show it as it stands. Members can differ in their site and coverage, and their own records have the known errors."], "members": [{"member": "bare Cu(111)", "note": "1s of N in W(NtBu)2(NMe2)2, bonded to 2 C and W, and to Cu of the surface; its sort is unchecked against measurements", "r²SCAN": 398.66, "RPBE": 398.71, "PBEsol": 398.82}, {"member": "bare Mo(110)", "note": "1s of N in W(NtBu)2(NMe2)2, bonded to C and W, and to Mo of the surface; its own record has a doubt; its sort is unchecked against measurements", "r²SCAN": 396.9, "RPBE": 396.98, "PBEsol": 397.18}, {"member": "bare Ru(0001)", "note": "1s of N in W(NtBu)2(NMe2)2, bonded to C and W, and to 2 Ru of the surface; its own record has a doubt; its sort is unchecked against measurements", "r²SCAN": 397.06, "RPBE": 397.18, "PBEsol": 397.4}, {"member": "bare Ir(111)", "note": "1s of N in W(NtBu)2(NMe2)2, bonded to 2 C and W, and to Ir of the surface; its sort is unchecked against measurements", "r²SCAN": 398.29, "RPBE": 398.38, "PBEsol": 398.54}]}, {"quantity": "shift from free W(NtBu)2(NMe2)2's N bonded to 2 C and W, in eV", "methods_and_checks": ["Plane-wave PAW DFT in VASP 6.6.1, as the difference of total energies with and without a core hole, corrected on a surface for the hole's periodic images. Each functional takes the same structure, which r²SCAN+rVV10 in our DFT code relaxed, mostly from a learned potential's proposal. Each element's binding energies are tied to one measured line, so the functionals' agreement on their size shows little, and it's their changes between members that test them. The runs have a frozen core, and on our test molecules r²SCAN's 2p shifts of Al, Si, P and S were on average 6 to 7% larger than all-electron PySCF's, by up to 0.6 eV, and some metals' were off by as large a share or more. A small shift whose initial- and final-state parts nearly cancel can be off by a larger one. A member with unlike atoms of an element gives the sort that its note names. Unless the quantity names an element, that atom can be of another element from one member to the next, as the one that binds comes first. Outside metals each face has its own zero, its vacuum level, so a change of binding energy between faces includes that of their potentials, and spectra wouldn't show it as it stands. Members can differ in their site and coverage, and their own records have the known errors."], "members": [{"member": "bare Cu(111)", "note": "1s of N in W(NtBu)2(NMe2)2, bonded to 2 C and W, and to Cu of the surface; counted from free W(NtBu)2(NMe2)2's N bonded to 2 C and W; its sort is unchecked against measurements", "r²SCAN": 0.19, "RPBE": 0.06, "PBEsol": 0.25}, {"member": "bare Mo(110)", "note": "1s of N in W(NtBu)2(NMe2)2, bonded to 2 C and W, and to Mo of the surface; counted from free W(NtBu)2(NMe2)2's N bonded to 2 C and W; its own record has a doubt; its sort is unchecked against measurements", "r²SCAN": -0.55, "RPBE": -0.63, "PBEsol": -0.4}, {"member": "bare Ru(0001)", "note": "1s of N in W(NtBu)2(NMe2)2, bonded to 2 C and W, and to Ru of the surface; counted from free W(NtBu)2(NMe2)2's N bonded to 2 C and W; its own record has a doubt; its sort is unchecked against measurements", "r²SCAN": -0.26, "RPBE": -0.32, "PBEsol": -0.08}, {"member": "bare Ir(111)", "note": "1s of N in W(NtBu)2(NMe2)2, bonded to 2 C and W, and to Ir of the surface; counted from free W(NtBu)2(NMe2)2's N bonded to 2 C and W; its sort is unchecked against measurements", "r²SCAN": 0.53, "RPBE": 0.47, "PBEsol": 0.69}], "agreement": {"margin": 0.1, "all methods": {"on_each_member's_sign": {"agree": 2, "disagree": 0, "too_close_to_tell": 2}, "on_each_pair's_order": {"agree": 6, "disagree": 0}}, "RPBE against r²SCAN": {"on_each_member's_sign": {"agree": 3, "disagree": 0, "too_close_to_tell": 1}, "on_each_pair's_order": {"agree": 6, "disagree": 0}, "mean_difference": -0.0825, "mean_absolute_difference_as_percent_of_the_mean_size": 21.6, "mean_absolute_difference_in_changes_between_members_as_percent_of_their_mean_size": 6.2}, "PBEsol against r²SCAN": {"on_each_member's_sign": {"agree": 3, "disagree": 0, "too_close_to_tell": 1}, "on_each_pair's_order": {"agree": 6, "disagree": 0}, "mean_difference": 0.137, "mean_absolute_difference_as_percent_of_the_mean_size": 35.9, "mean_absolute_difference_in_changes_between_members_as_percent_of_their_mean_size": 10.0}}}, {"quantity": "C 1s binding energy from the Fermi level, in eV", "methods_and_checks": ["Plane-wave PAW DFT in VASP 6.6.1, as the difference of total energies with and without a core hole, corrected on a surface for the hole's periodic images. Each functional takes the same structure, which r²SCAN+rVV10 in our DFT code relaxed, mostly from a learned potential's proposal. Each element's binding energies are tied to one measured line, so the functionals' agreement on their size shows little, and it's their changes between members that test them. The runs have a frozen core, and on our test molecules r²SCAN's 2p shifts of Al, Si, P and S were on average 6 to 7% larger than all-electron PySCF's, by up to 0.6 eV, and some metals' were off by as large a share or more. A small shift whose initial- and final-state parts nearly cancel can be off by a larger one. A member with unlike atoms of an element gives the sort that its note names. Unless the quantity names an element, that atom can be of another element from one member to the next, as the one that binds comes first. Outside metals each face has its own zero, its vacuum level, so a change of binding energy between faces includes that of their potentials, and spectra wouldn't show it as it stands. Members can differ in their site and coverage, and their own records have the known errors."], "members": [{"member": "bare Cu(111)", "note": "1s of C in W(NtBu)2(NMe2)2, bonded to 3 H and N; its sort is unchecked against measurements", "r²SCAN": 285.48, "RPBE": 285.47, "PBEsol": 285.39}, {"member": "bare Mo(110)", "note": "1s of C in W(NtBu)2(NMe2)2, bonded to 3 H and N; its own record has a doubt; its sort is unchecked against measurements", "r²SCAN": 285.28, "RPBE": 285.24, "PBEsol": 285.21}, {"member": "bare Ru(0001)", "note": "1s of C in W(NtBu)2(NMe2)2, bonded to 3 H and C, and to Ru of the surface; its own record has a doubt; its sort is unchecked against measurements", "r²SCAN": 284.35, "RPBE": 284.35, "PBEsol": 284.32}, {"member": "bare Ir(111)", "note": "1s of C in W(NtBu)2(NMe2)2, bonded to 3 H and N; its sort is unchecked against measurements", "r²SCAN": 284.87, "RPBE": 284.88, "PBEsol": 284.84}]}, {"quantity": "shift from free W(NtBu)2(NMe2)2's C bonded to 3 H and N, in eV", "methods_and_checks": ["Plane-wave PAW DFT in VASP 6.6.1, as the difference of total energies with and without a core hole, corrected on a surface for the hole's periodic images. Each functional takes the same structure, which r²SCAN+rVV10 in our DFT code relaxed, mostly from a learned potential's proposal. Each element's binding energies are tied to one measured line, so the functionals' agreement on their size shows little, and it's their changes between members that test them. The runs have a frozen core, and on our test molecules r²SCAN's 2p shifts of Al, Si, P and S were on average 6 to 7% larger than all-electron PySCF's, by up to 0.6 eV, and some metals' were off by as large a share or more. A small shift whose initial- and final-state parts nearly cancel can be off by a larger one. A member with unlike atoms of an element gives the sort that its note names. Unless the quantity names an element, that atom can be of another element from one member to the next, as the one that binds comes first. Outside metals each face has its own zero, its vacuum level, so a change of binding energy between faces includes that of their potentials, and spectra wouldn't show it as it stands. Members can differ in their site and coverage, and their own records have the known errors."], "members": [{"member": "bare Cu(111)", "note": "1s of C in W(NtBu)2(NMe2)2, bonded to 3 H and N; counted from free W(NtBu)2(NMe2)2's C bonded to 3 H and N; its sort is unchecked against measurements", "r²SCAN": -0.53, "RPBE": -0.7, "PBEsol": -0.53}, {"member": "bare Mo(110)", "note": "1s of C in W(NtBu)2(NMe2)2, bonded to 3 H and N; counted from free W(NtBu)2(NMe2)2's C bonded to 3 H and N; its own record has a doubt; its sort is unchecked against measurements", "r²SCAN": -0.95, "RPBE": -1.1, "PBEsol": -0.89}, {"member": "bare Ru(0001)", "note": "1s of C in W(NtBu)2(NMe2)2, bonded to 3 H and N; counted from free W(NtBu)2(NMe2)2's C bonded to 3 H and N; its own record has a doubt; its sort is unchecked against measurements", "r²SCAN": -0.54, "RPBE": -0.66, "PBEsol": -0.47}, {"member": "bare Ir(111)", "note": "1s of C in W(NtBu)2(NMe2)2, bonded to 3 H and N; counted from free W(NtBu)2(NMe2)2's C bonded to 3 H and N; its sort is unchecked against measurements", "r²SCAN": -0.43, "RPBE": -0.54, "PBEsol": -0.35}], "agreement": {"margin": 0.1, "all methods": {"on_each_member's_sign": {"agree": 4, "disagree": 0}, "on_each_pair's_order": {"agree": 4, "disagree": 0, "too_close_to_tell": 2}}, "RPBE against r²SCAN": {"on_each_member's_sign": {"agree": 4, "disagree": 0}, "on_each_pair's_order": {"agree": 4, "disagree": 0, "too_close_to_tell": 2}, "mean_difference": -0.138, "mean_absolute_difference_as_percent_of_the_mean_size": 22.4, "mean_absolute_difference_in_changes_between_members_as_percent_of_their_mean_size": 13.4}, "PBEsol against r²SCAN": {"on_each_member's_sign": {"agree": 4, "disagree": 0}, "on_each_pair's_order": {"agree": 4, "disagree": 0, "too_close_to_tell": 2}, "mean_difference": 0.0525, "mean_absolute_difference_as_percent_of_the_mean_size": 8.6, "mean_absolute_difference_in_changes_between_members_as_percent_of_their_mean_size": 15.9}}}, {"quantity": "shift from free W(NtBu)2(NMe2)2's N bonded to C and W, in eV", "methods_and_checks": ["Plane-wave PAW DFT in VASP 6.6.1, as the difference of total energies with and without a core hole, corrected on a surface for the hole's periodic images. Each functional takes the same structure, which r²SCAN+rVV10 in our DFT code relaxed, mostly from a learned potential's proposal. Each element's binding energies are tied to one measured line, so the functionals' agreement on their size shows little, and it's their changes between members that test them. The runs have a frozen core, and on our test molecules r²SCAN's 2p shifts of Al, Si, P and S were on average 6 to 7% larger than all-electron PySCF's, by up to 0.6 eV, and some metals' were off by as large a share or more. A small shift whose initial- and final-state parts nearly cancel can be off by a larger one. A member with unlike atoms of an element gives the sort that its note names. Unless the quantity names an element, that atom can be of another element from one member to the next, as the one that binds comes first. Outside metals each face has its own zero, its vacuum level, so a change of binding energy between faces includes that of their potentials, and spectra wouldn't show it as it stands. Members can differ in their site and coverage, and their own records have the known errors."], "members": [{"member": "bare Cu(111)", "note": "1s of N in W(NtBu)2(NMe2)2, bonded to C and W, and to Cu of the surface; counted from free W(NtBu)2(NMe2)2's N bonded to C and W; its sort is unchecked against measurements", "r²SCAN": 0.36, "RPBE": 0.23, "PBEsol": 0.41}, {"member": "bare Mo(110)", "note": "1s of N in W(NtBu)2(NMe2)2, bonded to C and W, and to Mo of the surface; counted from free W(NtBu)2(NMe2)2's N bonded to C and W; its own record has a doubt; its sort is unchecked against measurements", "r²SCAN": -0.53, "RPBE": -0.55, "PBEsol": -0.36}, {"member": "bare Ru(0001)", "note": "1s of N in W(NtBu)2(NMe2)2, bonded to C and W, and to 2 Ru of the surface; counted from free W(NtBu)2(NMe2)2's N bonded to C and W; its own record has a doubt; its sort is unchecked against measurements", "r²SCAN": 0.05, "RPBE": 0.07, "PBEsol": 0.3}, {"member": "bare Ir(111)", "note": "1s of N in W(NtBu)2(NMe2)2, bonded to C and W, and to Ir of the surface; counted from free W(NtBu)2(NMe2)2's N bonded to C and W; its sort is unchecked against measurements", "r²SCAN": 0.94, "RPBE": 0.89, "PBEsol": 1.1}], "agreement": {"margin": 0.1, "all methods": {"on_each_member's_sign": {"agree": 3, "disagree": 0, "too_close_to_tell": 1}, "on_each_pair's_order": {"agree": 6, "disagree": 0}}, "RPBE against r²SCAN": {"on_each_member's_sign": {"agree": 3, "disagree": 0, "too_close_to_tell": 1}, "on_each_pair's_order": {"agree": 6, "disagree": 0}, "mean_difference": -0.045, "mean_absolute_difference_as_percent_of_the_mean_size": 11.7, "mean_absolute_difference_in_changes_between_members_as_percent_of_their_mean_size": 10.2}, "PBEsol against r²SCAN": {"on_each_member's_sign": {"agree": 3, "disagree": 0, "too_close_to_tell": 1}, "on_each_pair's_order": {"agree": 6, "disagree": 0}, "mean_difference": 0.158, "mean_absolute_difference_as_percent_of_the_mean_size": 33.5, "mean_absolute_difference_in_changes_between_members_as_percent_of_their_mean_size": 12.9}}}, {"quantity": "shift from free W(NtBu)2(NMe2)2's C bonded to N and 3 C, in eV", "methods_and_checks": ["Plane-wave PAW DFT in VASP 6.6.1, as the difference of total energies with and without a core hole, corrected on a surface for the hole's periodic images. Each functional takes the same structure, which r²SCAN+rVV10 in our DFT code relaxed, mostly from a learned potential's proposal. Each element's binding energies are tied to one measured line, so the functionals' agreement on their size shows little, and it's their changes between members that test them. The runs have a frozen core, and on our test molecules r²SCAN's 2p shifts of Al, Si, P and S were on average 6 to 7% larger than all-electron PySCF's, by up to 0.6 eV, and some metals' were off by as large a share or more. A small shift whose initial- and final-state parts nearly cancel can be off by a larger one. A member with unlike atoms of an element gives the sort that its note names. Unless the quantity names an element, that atom can be of another element from one member to the next, as the one that binds comes first. Outside metals each face has its own zero, its vacuum level, so a change of binding energy between faces includes that of their potentials, and spectra wouldn't show it as it stands. Members can differ in their site and coverage, and their own records have the known errors."], "members": [{"member": "bare Cu(111)", "note": "1s of C in W(NtBu)2(NMe2)2, bonded to N and 3 C; counted from free W(NtBu)2(NMe2)2's C bonded to N and 3 C; its sort is unchecked against measurements", "r²SCAN": 0.11, "RPBE": -0.06, "PBEsol": 0.09}, {"member": "bare Mo(110)", "note": "1s of C in W(NtBu)2(NMe2)2, bonded to N and 3 C; counted from free W(NtBu)2(NMe2)2's C bonded to N and 3 C; its own record has a doubt; its sort is unchecked against measurements", "r²SCAN": -0.42, "RPBE": -0.54, "PBEsol": -0.36}, {"member": "bare Ru(0001)", "note": "1s of C in W(NtBu)2(NMe2)2, bonded to N and 3 C; counted from free W(NtBu)2(NMe2)2's C bonded to N and 3 C; its own record has a doubt; its sort is unchecked against measurements", "r²SCAN": -0.27, "RPBE": -0.38, "PBEsol": -0.19}, {"member": "bare Ir(111)", "note": "1s of C in W(NtBu)2(NMe2)2, bonded to N and 3 C; counted from free W(NtBu)2(NMe2)2's C bonded to N and 3 C; its own record has a doubt; its sort is unchecked against measurements", "r²SCAN": 0.67, "RPBE": 0.58, "PBEsol": 0.76}], "agreement": {"margin": 0.1, "all methods": {"on_each_member's_sign": {"agree": 3, "disagree": 0, "too_close_to_tell": 1}, "on_each_pair's_order": {"agree": 6, "disagree": 0}}, "RPBE against r²SCAN": {"on_each_member's_sign": {"agree": 3, "disagree": 0, "too_close_to_tell": 1}, "on_each_pair's_order": {"agree": 6, "disagree": 0}, "mean_difference": -0.123, "mean_absolute_difference_as_percent_of_the_mean_size": 33.3, "mean_absolute_difference_in_changes_between_members_as_percent_of_their_mean_size": 6.8}, "PBEsol against r²SCAN": {"on_each_member's_sign": {"agree": 3, "disagree": 0, "too_close_to_tell": 1}, "on_each_pair's_order": {"agree": 6, "disagree": 0}, "mean_difference": 0.0525, "mean_absolute_difference_as_percent_of_the_mean_size": 17.0, "mean_absolute_difference_in_changes_between_members_as_percent_of_their_mean_size": 9.6}}}, {"quantity": "shift from free W(NtBu)2(NMe2)2's C bonded to 3 H and C, in eV", "methods_and_checks": ["Plane-wave PAW DFT in VASP 6.6.1, as the difference of total energies with and without a core hole, corrected on a surface for the hole's periodic images. Each functional takes the same structure, which r²SCAN+rVV10 in our DFT code relaxed, mostly from a learned potential's proposal. Each element's binding energies are tied to one measured line, so the functionals' agreement on their size shows little, and it's their changes between members that test them. The runs have a frozen core, and on our test molecules r²SCAN's 2p shifts of Al, Si, P and S were on average 6 to 7% larger than all-electron PySCF's, by up to 0.6 eV, and some metals' were off by as large a share or more. A small shift whose initial- and final-state parts nearly cancel can be off by a larger one. A member with unlike atoms of an element gives the sort that its note names. Unless the quantity names an element, that atom can be of another element from one member to the next, as the one that binds comes first. Outside metals each face has its own zero, its vacuum level, so a change of binding energy between faces includes that of their potentials, and spectra wouldn't show it as it stands. Members can differ in their site and coverage, and their own records have the known errors."], "members": [{"member": "bare Cu(111)", "note": "1s of C in W(NtBu)2(NMe2)2, bonded to 3 H and C; counted from free W(NtBu)2(NMe2)2's C bonded to 3 H and C; its own record has a doubt; its sort is unchecked against measurements. With a hole in every cell the work function is under 2 eV, so the species probably draws too many electrons.", "r²SCAN": 0.21, "RPBE": 0.06, "PBEsol": 0.21}, {"member": "bare Mo(110)", "note": "1s of C in W(NtBu)2(NMe2)2, bonded to 3 H and C; counted from free W(NtBu)2(NMe2)2's C bonded to 3 H and C; its own record has a doubt; its sort is unchecked against measurements", "r²SCAN": -0.78, "RPBE": -0.92, "PBEsol": -0.73}, {"member": "bare Ru(0001)", "note": "1s of C in W(NtBu)2(NMe2)2, bonded to 3 H and C, and to Ru of the surface; counted from free W(NtBu)2(NMe2)2's C bonded to 3 H and C; its own record has a doubt; its sort is unchecked against measurements", "r²SCAN": -0.46, "RPBE": -0.61, "PBEsol": -0.4}, {"member": "bare Ir(111)", "note": "1s of C in W(NtBu)2(NMe2)2, bonded to 3 H and C; counted from free W(NtBu)2(NMe2)2's C bonded to 3 H and C; its own record has a doubt; its sort is unchecked against measurements", "r²SCAN": 0.54, "RPBE": 0.45, "PBEsol": 0.62}], "agreement": {"margin": 0.1, "all methods": {"on_each_member's_sign": {"agree": 3, "disagree": 0, "too_close_to_tell": 1}, "on_each_pair's_order": {"agree": 6, "disagree": 0}}, "RPBE against r²SCAN": {"on_each_member's_sign": {"agree": 3, "disagree": 0, "too_close_to_tell": 1}, "on_each_pair's_order": {"agree": 6, "disagree": 0}, "mean_difference": -0.133, "mean_absolute_difference_as_percent_of_the_mean_size": 26.6, "mean_absolute_difference_in_changes_between_members_as_percent_of_their_mean_size": 4.1}, "PBEsol against r²SCAN": {"on_each_member's_sign": {"agree": 4, "disagree": 0}, "on_each_pair's_order": {"agree": 6, "disagree": 0}, "mean_difference": 0.0475, "mean_absolute_difference_as_percent_of_the_mean_size": 9.5, "mean_absolute_difference_in_changes_between_members_as_percent_of_their_mean_size": 5.4}}}, {"quantity": "shift from the substrate's own line, of a surface atom that the species has changed, in eV", "methods_and_checks": ["Plane-wave PAW DFT in VASP 6.6.1, as the difference of total energies with and without a core hole, corrected on a surface for the hole's periodic images. Each functional takes the same structure, which r²SCAN+rVV10 in our DFT code relaxed, mostly from a learned potential's proposal. Each element's binding energies are tied to one measured line, so the functionals' agreement on their size shows little, and it's their changes between members that test them. The runs have a frozen core, and on our test molecules r²SCAN's 2p shifts of Al, Si, P and S were on average 6 to 7% larger than all-electron PySCF's, by up to 0.6 eV, and some metals' were off by as large a share or more. A small shift whose initial- and final-state parts nearly cancel can be off by a larger one. A member with unlike atoms of an element gives the sort that its note names. Unless the quantity names an element, that atom can be of another element from one member to the next, as the one that binds comes first. Outside metals each face has its own zero, its vacuum level, so a change of binding energy between faces includes that of their potentials, and spectra wouldn't show it as it stands. Members can differ in their site and coverage, and their own records have the known errors."], "members": [{"member": "bare Cu(111)", "note": "2p3/2 of surface Cu bonded to 9 Cu, and to N of the species; the mean of 1 at -0.26 and 2 at -0.12 in r²SCAN; its sort is unchecked against measurements", "r²SCAN": -0.17, "RPBE": -0.17, "PBEsol": -0.17}, {"member": "bare Mo(110)", "note": "3d5/2 of surface Mo bonded to 10 Mo, and to N of the species; its own record has a doubt; its sort is unchecked against measurements", "r²SCAN": -0.03, "RPBE": -0.05, "PBEsol": -0.05}, {"member": "bare Ru(0001)", "note": "3d5/2 of surface Ru bonded to 9 Ru, and to N of the species; its own record has a doubt; its sort is unchecked against measurements", "r²SCAN": -0.23, "RPBE": -0.21, "PBEsol": -0.19}, {"member": "bare Ir(111)", "note": "4f7/2 of surface Ir bonded to 9 Ir, and to N of the species; its sort is unchecked against measurements", "r²SCAN": -0.13, "RPBE": -0.13, "PBEsol": -0.12}], "agreement": {"margin": 0.1, "all methods": {"on_each_member's_sign": {"agree": 3, "disagree": 0, "too_close_to_tell": 1}, "on_each_pair's_order": {"agree": 2, "disagree": 0, "too_close_to_tell": 4}}, "RPBE against r²SCAN": {"on_each_member's_sign": {"agree": 3, "disagree": 0, "too_close_to_tell": 1}, "on_each_pair's_order": {"agree": 2, "disagree": 0, "too_close_to_tell": 4}, "mean_difference": 0.0, "mean_absolute_difference_as_percent_of_the_mean_size": 7.1, "mean_absolute_difference_in_changes_between_members_as_percent_of_their_mean_size": 18.8}, "PBEsol against r²SCAN": {"on_each_member's_sign": {"agree": 3, "disagree": 0, "too_close_to_tell": 1}, "on_each_pair's_order": {"agree": 2, "disagree": 0, "too_close_to_tell": 4}, "mean_difference": 0.0075, "mean_absolute_difference_as_percent_of_the_mean_size": 12.5, "mean_absolute_difference_in_changes_between_members_as_percent_of_their_mean_size": 29.7}}}]}